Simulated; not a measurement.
{"formula": "CeCuSb2", "space_group": "P4/nmm", "property": "relaxed structure and formation energy", "method": {"name": "r²SCAN", "program": "dft", "known_error": "On compounds other than oxides and halides in our tests, it missed measured formation enthalpies by 0.06 eV per atom and volumes by 1.6% on average."}, "notes": ["A learned potential took the relaxation's first steps, and DFT finished it. No distortion of lower symmetry was looked for, except any that an order of spins or orbitals brings, so the crystal may be unstable against one.", "The values with spin–orbit coupling rest on a further run, with no atom moved and the spins started along c. All the others leave it out.", "The hull is built from a list of measured and predicted phases of these elements, in the same method. Most of those were relaxed by a learned potential and then loosely by DFT, which in a few left the potential's cell as it was.", "In our tests the cohesive energies of 22 transition metals missed by 0.4 eV per atom on average, and a compound carries its elements' errors in proportion.", "The states at the Fermi level are averaged over about 0.1 eV.", "A label such as Sb1 counts that element's sites, in the structure's order.", "The formation energy is relative to fcc Ce, fcc Cu and rhombohedral Sb.", "Our list of phases has no other structure of this formula, so none was compared.", "r²SCAN leaves the 4f electron of trivalent Ce at the Fermi level, which can make an insulator a metal. A partly filled 4f shell has several states in r²SCAN, and a calculation can end in one that is up to 0.1 eV per atom above the lowest.", "r²SCAN can give a metal moments that are too large, or that the real one lacks, and can choose the wrong order.", "The moment on Ce is the spin alone, without the orbital moment, which opposes the spin and is usually larger."], "caution": "Some of these results are doubtful; see the notes after them.", "values": {"formation_energy_eV_per_atom": -0.779, "energy_above_hull_meV_per_atom": 0, "cohesive_energy_eV_per_atom": 4.02, "band_gap_eV": 0.0, "states_at_fermi_level_per_eV_per_atom": 0.48, "unenhanced_sommerfeld_coefficient_mJ_per_K2_per_mol_of_atoms": 1.13, "density_g_per_cm3": 7.65, "volume_Å3_per_atom": 24.28, "magnetic_order": "antiferromagnetic", "kind_of_order_is_decided_in_this_method": false, "net_moment_μB_per_formula_unit": 0.0, "formation_energy_with_spin_orbit_eV_per_atom": -0.779, "band_gap_with_spin_orbit_eV": 0.0, "states_at_fermi_level_with_spin_orbit_per_eV_per_atom": 0.49, "dimensions_of_bonding": 3, "is_polar": false, "nearest_neighbours_Å": {"Cu–Sb": 2.66, "Sb–Sb": 3.08, "Ce–Sb": 3.25}, "neighbours": {"Ce": "8 Sb (4 at 3.25 and 4 at 3.36 Å) and 4 Cu at 3.36 Å [distorted cuboctahedron]", "Cu": "4 Sb at 2.66 Å, 4 Cu at 3.08 Å and 4 Ce at 3.36 Å", "Sb1": "4 Sb at 3.08 Å and 4 Ce at 3.36 Å", "Sb2": "4 Cu at 2.66 Å and 4 Ce at 3.25 Å"}, "lowest_mixture_of_other_formulas": [{"formula": "Ce4Cu3Sb8", "space_group": "I-42m", "share_of_atoms": 0.938, "formation_energy_eV_per_atom": -0.82, "structure_is_by_analogy": true}, {"formula": "Cu", "share_of_atoms": 0.062}], "energy_above_that_mixture_meV_per_atom": -10}, "structure": {"origin_choice": 2, "cell": {"a": 4.358, "c": 10.228}, "sites": [["Ce", "2c", 0.25, 0.25, 0.2495], ["Cu", "2a", 0.75, 0.25, 0], ["Sb", "2b", 0.75, 0.25, 0.5], ["Sb", "2c", 0.25, 0.25, 0.8511]], "relaxed_in": "r²SCAN", "before_relaxation": {"source": "a calculated one from the Materials Project", "space_group": "P4/nmm", "origin_choice": 2, "cell": {"a": 4.382, "c": 10.104}, "sites": [["Ce", "2c", 0.25, 0.25, 0.2496], ["Cu", "2a", 0.75, 0.25, 0], ["Sb", "2b", 0.75, 0.25, 0.5], ["Sb", "2c", 0.25, 0.25, 0.8514]]}}, "measured": ["The measured Néel temperature of its Ce atoms is 6.9 K (quoted by Datta et al., arXiv:2204.11078, 2022)."], "notes_on_the_results": {"notes": ["The relaxed crystal is itself among the listed phases, one from the Materials Project, and the Materials Project or the COD lists a sample in its space group.", "The magnetic order is undecided, since the lowest states are too close to rank with confidence.", "An earlier run with moments ended about 31 meV per atom below the ground state that is given, in a state of the electrons that the final runs didn't find again. So the crystal's energy is probably too high by about that, and the differences between its magnetic orders are in doubt."]}, "run_times": {"relaxation_and_ground_state": ["r²SCAN single point, 8 runs: from 23 s (8 atoms, 192 k-points, light settings) to 1.9 min (8 atoms, 192 k-points, spin-polarised, light settings) on 4 vCPUs (AMD EPYC), summing to 10 min.", "r²SCAN single point, 9 runs (16 atoms, spin-polarised): from 45 s (96 k-points, light settings) to 15 min (216 k-points) on 16 vCPUs (AMD EPYC), summing to 45 min.", "r²SCAN relaxation, 7 runs (spin-polarised): from 69 s (8 atoms, 432 k-points, 4 steps) to 47 min (16 atoms, 108 k-points, 11 steps) on 16 vCPUs (AMD EPYC), summing to 81 min.", "r²SCAN relaxation, 3 runs (16 atoms, 216 k-points, spin-polarised): from 9.3 min (4 steps) to 25 min (5 steps) on 32 vCPUs (AMD EPYC), summing to 53 min.", "r²SCAN relaxation, with its SCF unconverged, 2 runs (16 atoms, spin-polarised): 6.0 min (108 k-points, 1 step) and 7.8 min (216 k-points) on 16 vCPUs (AMD EPYC).", "r²SCAN single point with band energies (16 atoms, 216 k-points, bands at 154 k-points, spin-polarised): 3.5 min on 16 vCPUs (AMD EPYC).", "r²SCAN single point with density of states (16 atoms, 72 k-points, 576-point k-mesh for the density of states, spin-polarised): 98 s on 16 vCPUs (AMD EPYC).", "r²SCAN+SOC single point with density of states (16 atoms, 72 k-points, 576-point k-mesh for the density of states): 34 min on 16 vCPUs (AMD EPYC).", "Together these used 76 vCPU-hours."]}}